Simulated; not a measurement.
{"formula": "Hf6FeAl2", "space_group": "P-62m", "property": "plasma frequency and Fermi velocity", "method": {"name": "r²SCAN", "program": "The DFT code and BoltzTraP2 26.3.1", "known_error": "In our tests on 28 metals, its plasma frequencies missed the measured ones by 13% in the median and were mostly too high, most of all in the magnets Fe and FeSn, at 1.7 and 2.6 times the measured."}, "notes": ["BoltzTraP2 interpolated the bands from 1881 irreducible k-points. The sums over the Fermi surface are at 300 K, without spin–orbit coupling, averaged over magnetic domains. The plasma frequency is Drude's, unscreened. All electrons are taken to have one mean free path λ, which isn't calculated. Correlations that make electrons heavier are left out.", "These are the figures of the magnetic order that is given, and can change much with that order.", "The remaining notes are on the crystal's structure and ground state.", "r²SCAN puts the magnetic metals Cr, Fe and Co too low in energy beside many of their compounds, so one that has been made can seem unstable, most of all where that element is among its competing phases.", "r²SCAN can give a metal moments that are too large, or that the real one lacks, and can choose the wrong order."], "structure": {"cell": {"a": 7.852, "c": 3.283}, "sites": [["Hf", "3f", 0.3933, 0, 0], ["Hf", "3g", 0.7482, 0, 0.5], ["Fe", "1a", 0, 0, 0], ["Al", "2d", "1/3", "2/3", 0.5]], "relaxed_in": "r²SCAN", "starting_structure": "a calculated one from the Materials Project"}, "values": {"plasma_frequency_eV": 3.06, "rms_fermi_velocity_1e5_m_per_s": 2.81, "resistivity_times_mean_free_path_1e-16_ohm_m2": 17.7, "lowest_plasma_frequency_eV": 1.55, "highest_plasma_frequency_eV": 4.83, "resistivity_times_mean_free_path_along_best_axis_1e-16_ohm_m2": 8.42, "resistivity_times_mean_free_path_along_worst_axis_1e-16_ohm_m2": 39.6}, "ground_state": {"method": "r²SCAN", "program": "dft", "energy_above_hull_meV_per_atom": 13, "magnetic_order": "antiferromagnetic"}, "notes_on_the_results": {"notes": ["The plasma frequency is 1.55 eV in the ab plane and 4.83 along c, with a root mean square of 3.06. On their own k-mesh, these sums have 0.88 states per eV and atom at the Fermi level.", "The resistivity times λ is 39.6 × 10⁻¹⁶ Ω m² in the ab plane and 8.42 along c, with a harmonic mean of 17.7."]}, "run_times": {"this_property": ["r²SCAN single point with band energies, 13 runs (18 atoms, 270 k-points, spin-polarised): from 64 s (bands at 48 k-points) to 5.5 min (bands at 470 k-points) on 16 vCPUs (AMD EPYC), summing to 53 min.", "BoltzTraP2, band interpolation and Boltzmann transport, 5 runs (18 atoms, 34 bands): from 5 s (48 irreducible k-points) to 33 s (1,881 irreducible k-points) on 4 vCPUs (AMD EPYC), summing to 62 s.", "Together these used 14 vCPU-hours."]}}